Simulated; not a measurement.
{"formula": "NaVP2Se6", "space_group": "C2", "property": "band gap", "method": {"name": "HSE06, without phonons or spin–orbit coupling", "program": "dft", "known_error": "In our tests on 44 magnetic insulators of 3d metals, HSE06 missed the measured gap, mostly an edge of absorption, by 0.7 eV on average, and was usually too wide."}, "notes": ["HSE06 can open a false gap in a magnetic chalcogenide, pnictide or intermetallic compound of V, Cr, Fe, Co or Ni that is really a metal, or make a real gap far too wide: in one of our tests three times the measured one.", "Coordinates of k are in the reciprocal axes of the conventional cell.", "The remaining notes are on the crystal's structure and ground state.", "r²SCAN+rVV10 can choose the wrong magnetic order, or give one to a crystal that really has none."], "caution": "The crystal's structure or ground state is in some doubt; see the notes after the results.", "values": {"band_gap_eV": 1.78, "gap_type": "direct", "valence_top_at": "zone-boundary point k = (0, 1, 0)", "conduction_bottom_at": "zone-boundary point k = (0, 1, 0)", "least_direct_gap_eV": 1.78}, "structure": {"cell": {"a": 6.445, "b": 11.127, "c": 7.109, "beta": 106.87}, "sites": [["Na", "2a", 0, 0, 0], ["V", "2a", 0, 0.3257, 0], ["P", "4c", 0.0534, 0.6684, 0.1616], ["Se", "4c", 0.205, 0.4925, 0.2512], ["Se", "4c", 0.2219, 0.3201, 0.7472], ["Se", "4c", 0.2538, 0.1953, 0.2535]], "relaxed_in": "r²SCAN+rVV10", "starting_structure": "a calculated one, made by putting other elements into a structure from the Materials Project or the Crystallography Open Database and relaxing it with the learned potential PET-OMat"}, "ground_state": {"method": "r²SCAN+rVV10", "program": "dft", "energy_above_hull_meV_per_atom": 0, "band_gap_eV": 0.55, "magnetic_order": "ferromagnetic", "kind_of_order_is_decided_in_this_method": false}, "notes_on_the_results": {"notes": ["Both edges belong to the majority spin.", "The remaining notes are on the crystal's structure and ground state.", "The magnetic order is undecided, since the lowest states are too close to rank with confidence.", "The gap depends on the order: in r²SCAN+rVV10 and on the same k-points, another state, with opposed spins and no net moment, has a gap that is 0.17 eV wider."]}, "run_times": {"this_property": ["HSE06 single point with band energies (10 atoms, 30 k-points, bands at 7 k-points, spin-polarised): 92 s on 16 vCPUs (Intel Xeon)."]}}